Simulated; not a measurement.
{"formula": "SrLa2As2", "space_group": "P4/mbm", "property": "magnetic moments under pressure", "method": {"name": "r²SCAN+rVV10, from cells of slightly less and more volume with the shape and atoms relaxed, at 0 K", "program": "dft", "known_error": "In our tests of r²SCAN on three strongly magnetic metals, the net moment's fall with pressure was within 12% of the measured one in two of them, but three times too small in YFe₂, and in 29 crystals whose d ln m/d ln V was 1 or more, another meta-GGA found no magnetic order in half, and typically differed by a factor of two in the rest."}, "caution": "The crystal's structure or ground state is in some doubt; see the notes after the results.", "structure": {"cell": {"a": 8.306, "c": 4.187}, "sites": [["Sr", "2a", 0, 0, 0], ["La", "4h", 0.1508, 0.6508, 0.5], ["As", "4g", 0.3466, 0.8466, 0]], "relaxed_in": "r²SCAN+rVV10", "starting_structure": "a calculated one from the Alexandria database"}, "values": {"log_moment_slope_with_log_volume": 2.78, "hydrostatic_bulk_modulus_GPa": 57.6}, "ground_state": {"method": "r²SCAN+rVV10", "program": "dft", "energy_above_hull_meV_per_atom": 82, "magnetic_order": "antiferromagnetic"}, "notes_on_the_results": {"notes": ["With 2% less and more volume (steps of 0.02 in ln V), and the shape and atoms relaxed, in the same magnetic order, the pressure changes by +1.20 and −1.11 GPa, which is a bulk modulus of 57.6 GPa. Each 1% of volume changes a by 0.34% and c by 0.33%.", "The integral of the spin density's size, which is 0.14 μB per atom, changes by −6.06% when squeezed and by +5.06% when stretched, so d ln m/d ln V is 2.78.", "The remaining notes are on the crystal's structure and ground state.", "Only some starts reach its moments, and DFT often gives such a metal moments that the real one lacks, so this one's may not be real.", "In its magnetic order, a distortion strains the crystal by up to 0.5%, which is averaged out in the structure that is given."]}, "run_times": {"this_property": ["r²SCAN+rVV10 relaxation in a fixed cell, 6 runs (10 atoms, 300 k-points, spin-polarised): from 2.2 min (3 steps) to 4.2 min (4 steps) on 16 vCPUs (Intel Xeon), summing to 20 min."]}}